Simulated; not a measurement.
{"formula": "KEu2MoO6", "space_group": "C2/m", "property": "Mössbauer parameters", "of": {"nucleus": "151Eu"}, "method": {"name": "r²SCAN", "program": "dft", "known_error": "In our tests its isomer shifts missed 26 measured ones by 1.3 mm/s on average, of a range of 14."}, "notes": ["The parameters are for atoms at rest. Velocities are for the γ ray of 21.54 keV. The coupling is eQVzz, for the ground level's tabulated quadrupole moment Q of +903 mb (Stone, IAEA, INDC(NDS)-0833, 2021). A site's number counts its element's sites in the structure's order.", "The isomer shift is against EuF₃, from the density at the nucleus by a straight line that is fitted to the measured shifts of 26 sites. It spreads the shifts of Eu(II) about half as widely again as they are measured. For Eu(III) it has held only in oxides and a fluoride. Beside Cl and Br, r²SCAN left that ion partly divalent, and its shift 4 mm/s too low. We haven't compared this nucleus's calculated couplings with measured ones.", "Spin–orbit coupling is left out, which can move the gradients at and beside Eu. In our tests it moved some heavy elements' by next to nothing, and Bi's in Bi₂Se₃ by over half.", "The gradients are those of the magnetic state, whose order, uneven filling of the orbitals or slight distortion can give a site a gradient or an asymmetry that the structure's symmetry forbids.", "In a metal, Eu that is really trivalent or of intermediate valence can come out too nearly divalent, with a shift that is several mm/s too low.", "The remaining notes are on the crystal's structure and ground state.", "r²SCAN can make the volume of a compound of divalent Eu 5% too small. It also binds trivalent Eu too weakly, by about 0.6 eV for each Eu atom beyond its usual error, in our test against measurement.", "r²SCAN can choose the wrong magnetic order in a metal."], "caution": "The crystal's structure or ground state is in some doubt; see the notes after the results.", "structure": {"cell": {"a": 12.564, "b": 5.68, "c": 8.733, "beta": 106.15}, "sites": [["K", "4i", 0.1161, 0, 0.4768], ["Eu", "4i", 0.1273, 0, 0.9333], ["Eu", "4i", 0.4113, 0, 0.8006], ["Mo", "4i", 0.3428, 0, 0.2959], ["O", "4g", 0, 0.2501, 0], ["O", "4i", 0.3251, 0, 0.491], ["O", "8j", 0.0499, 0.2733, 0.7019], ["O", "8j", 0.2412, 0.2257, 0.174]], "relaxed_in": "r²SCAN", "starting_structure": "a guess, made by putting other elements into another crystal's structure, and relaxing or resizing it with learned potentials"}, "values": {"sites": {"Eu1": {"isomer_shift_mm_per_s": -4.9, "quadrupole_coupling_mm_per_s": null}, "Eu2": {"isomer_shift_mm_per_s": -5.5, "quadrupole_coupling_mm_per_s": null}}, "mean_isomer_shift_mm_per_s": -5.2}, "ground_state": {"method": "r²SCAN", "program": "dft", "energy_above_hull_meV_per_atom": 0, "magnetic_order": "ferromagnetic", "kind_of_order_is_decided_in_this_method": false}, "notes_on_the_results": {"notes": ["At Eu1 the calculation gives a quadrupole coupling eQVzz of +6.36 mm/s, from Vzz = +5.06 at 83° to its shortest bond (to O) and η = 0.37, with Vzz in 10²¹ V/m².", "At Eu2 the quadrupole coupling comes out as 4.41 mm/s in size. That isn't given as a value, since a coarser mesh of k-points changes it by 3.41 mm/s.", "No quadrupole coupling is given as a value, since the f shell isn't half full, and this calculation can't be relied on for which of its orbitals are filled.", "No hyperfine field is given, since in our tests at Eu and Gd its contact part was 3 to 8 times the whole measured field.", "The remaining notes are on the crystal's structure and ground state.", "Its Eu has a moment of about 6 μB, which marks it as trivalent, or nearly so. The real trivalent ion has no moment in its ground state, since its orbital moment, which is left out here, cancels its spin. r²SCAN also puts its one empty majority-spin 4f level at or just above the Fermi level, which closes any real gap or makes it far too narrow.", "The magnetic order is undecided, since the lowest states are too close to rank with confidence.", "r²SCAN puts europium's filled 4f states too high, which often closes a gap, and then makes its magnetic order unreliable. In that functional the crystal's electrons nearly fill whole bands, so the real one may well be a semiconductor."]}, "run_times": {"this_property": ["r²SCAN single point with electric field gradients, 2 runs (20 atoms, spin-polarised): 6.6 min (288 k-points) and 12 min (720 k-points) on 16 vCPUs (Intel Xeon)."]}}